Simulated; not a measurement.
{"film": "amorphous La₂Si₂O₇", "guest": "Al", "charge": "+3", "method": "Plane-wave PAW DFT in our DFT code, at Γ, in fixed periodic cells with one added atom of the guest. Many starts were proposed by a learned potential, and r²SCAN found every structure here, with a cutoff of 330 eV, coarse grids and a held total spin. Energies are single points at those structures, with a free spin and the program's search for lower electronic states, in r²SCAN, r²SCAN+rVV10 and PBEsol at 570 eV, and in HSE06 and DD-PBE0 at 510 eV. (The cutoffs are smooth, and the program's warnings quote their upper ends, 10% higher.) Another method may prefer another site, spin or path than r²SCAN's. DD-PBE0 is PBE0 with 1/ε∞ of exact exchange, here 0.31. A full shell with a wide gap was tested for a magnetic state only in r²SCAN. There is no spin–orbit coupling, and no thermal or zero-point term. A cell's highest filled and lowest empty Kohn–Sham levels are given where they lie at the guest, shifted for its images, which can put them outside the gap.", "cells": "The film is modelled by 6 periodic cells, with no surface, which were chosen from 8 for a low energy, a wide gap and few dangling bonds. First the learned potential PET-MAD-S 1.6 quenched them from the melt at a median rate of about 70 K/ps, with springs to keep hot anions from pairing. r²SCAN, in an earlier build of our DFT code, then aged each by keeping whichever of over 100 local disturbances lowered it, and r²SCAN+rVV10 relaxed it to zero stress. This record uses 2 of them.", "check_against_measurements": "This film and charge haven't been checked. In the method's main check, which it missed, singly charged ions' barriers in SiO₂ and As₂Se₃ were about a quarter too low. Six looser comparisons were from 56% too low to 31% too high, and four disputed or doubtful measurements were missed by factors of 2 to 9.", "known_errors": "Cells' barriers scatter by a median 21% of their mean. A missed chain leaves a barrier too high, and a missed site too low. Searched twice as hard from another seed, 11 barriers under 2.8 eV moved by a mean of 7% (37% at worst). Higher ones are usually too high: 11 moved by a mean of 12% (39% at worst), mostly downwards. The RPA, at r²SCAN's structures, differed from 113 full shells' barriers by a mean of 4%, and VASP's r²SCAN from 14 barriers by 1%. In cells four times as large, 9 barriers at charge +1 moved by a mean of 1.4%, and 3 other saddles weren't found again. Real films have rarer and deeper traps, and other defects, than a few small cells do.", "film_alone": {"atoms_in_a_cell": {"La": 20, "O": 70, "Si": 20}, "density_g_per_cm3": 4.71, "r²SCAN_permittivity_at_Γ_as_a_median_of_three_cells": {"static": 13.55, "optical": 3.24}, "gap_at_Γ_eV": {"r²SCAN": 4.78, "r²SCAN+rVV10": 4.72, "PBEsol": 4.19, "HSE06": 6.01, "DD-PBE0": 7.32}}, "definitions": "A cell's barrier is the highest top on the lowest chain of hops found that takes the guest from its lowest site to a site at least 10 Å away, and counts from the lowest site. The search, in r²SCAN, pulled the guest from the low sites in many directions, ran elastic bands between some of them, converged the saddles that mattered, and relaxed to both sides of each. The other methods were run only at the first site and r²SCAN's one or two highest tops, so they can miss their own highest. It's that atom's own barrier, with no field and no other defect. The charge is the whole cell's, and the barrier has no correction for its images. The film's strain energy is that of its atoms as they stand, with the guest taken away, over the untouched film. Its lasting change compares the last site with the first, each emptied and relaxed. Two of the film's atoms count as bonded up to 0.33 Å over their covalent radii's sum, unless both are Si, Ge, B or P and they share two or more N, O or C neighbours. A bond is listed as broken or made only if their distance also changes by over 0.5 Å, and a metal's contacts with metals, Si or Ge aren't listed.", "this_charge's_mean_energy_over_the_stablest_at_mid-gap_eV": {"r²SCAN": 0.0, "HSE06": 0.0}, "mean_barrier_eV": {"r²SCAN": 3.85, "r²SCAN+rVV10": 3.85, "PBEsol": 3.42, "HSE06": 3.74, "DD-PBE0": 3.76}, "methods_spread_percent_of_r²SCAN's": 11, "methods_agree_on_the_cells'_order": true, "rates": {"about": "log₁₀ of the rate a second of such a move, from each method's mean barrier, with an assumed prefactor of 10¹³ a second, no field, and the film and the charge unchanged. An error of 0.2 eV is 1.5 powers of ten at 400 °C.", "100 °C": {"r²SCAN": -39.0, "r²SCAN+rVV10": -39.0, "PBEsol": -33.2, "HSE06": -37.5, "DD-PBE0": -37.8, "r²SCAN's_slowest_and_fastest_cells": [-42.8, -35.1]}, "400 °C": {"r²SCAN": -15.8, "r²SCAN+rVV10": -15.8, "PBEsol": -12.6, "HSE06": -15.0, "DD-PBE0": -15.2, "r²SCAN's_slowest_and_fastest_cells": [-17.9, -13.7]}}, "by_cell": {"cell 1": {"search": "10 paths that a learned potential proposed, 473 pulls and 9 bands met 341 sites and 59 converged saddles, in 26,188 force calls, of which the last 5,236 gained little or nothing. It had gone on from a lower site that was found after it first ended.", "barrier_eV": {"r²SCAN": 4.13, "r²SCAN+rVV10": 4.14, "PBEsol": 3.79, "HSE06": 4.12, "DD-PBE0": 4.17, "RPA on r²SCAN's orbitals, at Γ only, with a screening cutoff of 400 eV": 4.33}, "r²SCAN": {"lowest_site": {"film's_bonds_changed": {"broken": {"La–O": 40}, "made": {"La–O": 36}}, "neighbours_Å": "O 1.72, O 1.80, O 1.80, O 1.80", "guest's_Bader_charge_e": 2.58, "cell's_moment_μB": 0, "film's_strain_energy_eV": 7.0, "atoms_within_3.6_Å_of_the_guest_xyz": "O -0.56 -0.99 1.29; O 0.09 -1.10 -1.41; O 1.20 1.03 0.86; O -1.11 1.16 -0.80; Si -0.71 2.18 -2.02; Si 1.04 1.63 2.41; Si -1.44 -2.19 1.89; O 2.86 0.38 -1.82; O 0.66 2.93 -1.66; La -2.47 -0.65 -2.30; O -0.43 2.30 2.57; La 0.30 -3.44 -0.75"}, "highest_top": {"distance_from_the_lowest_site_Å": 5.2, "film's_bonds_changed_since_then": {"broken": {"La–O": 15}, "made": {"La–O": 18}}, "neighbours_Å": "O 1.73, O 1.76, O 1.78, O 1.99", "guest's_Bader_charge_e": 2.58, "cell's_moment_μB": 0, "film's_strain_energy_eV": 8.84, "atoms_within_3.6_Å_of_the_guest_xyz": "O 1.25 0.88 0.82; O 0.35 -0.93 -1.45; O -1.61 0.41 0.63; O -0.38 -1.55 1.19; Si -1.95 -1.19 0.78; O -0.93 1.41 -2.05; O -2.00 -1.92 -0.71; Si -0.75 -2.09 -1.82; Si 1.87 2.40 0.71; O 2.66 -1.51 0.82; La -0.76 1.95 2.67; O 1.70 2.91 -0.79"}, "hops": [{"top_eV": 0.96, "neighbours_at_the_top_Å": "O 1.72, O 1.73, O 1.80, O 2.36", "next_site_eV": -0.01, "neighbours_there_Å": "O 1.76, O 1.76, O 1.80, O 1.83", "guest_moves_Å": 1.9, "film's_largest_move_Å": 1.5, "lesser_sites_passed": 1}, {"top_eV": 2.88, "neighbours_at_the_top_Å": "O 1.68, O 1.72, O 1.80", "next_site_eV": 1.82, "neighbours_there_Å": "O 1.72, O 1.76, O 1.80, O 1.82", "guest_moves_Å": 2.6, "film's_largest_move_Å": 1.4}, {"top_eV": 4.13, "neighbours_at_the_top_Å": "O 1.73, O 1.76, O 1.78, O 1.99", "next_site_eV": 2.09, "neighbours_there_Å": "O 1.77, O 1.81, O 1.85, O 1.89, O 1.91", "guest_moves_Å": 2.1, "film's_largest_move_Å": 1.7}, {"top_eV": 3.05, "top_is": "the highest point of a pull or a band, as no saddle converged", "neighbours_at_the_top_Å": "O 1.75, O 1.82, O 1.84, O 1.85", "next_site_eV": 1.13, "neighbours_there_Å": "O 1.78, O 1.80, O 1.85, O 1.89, O 1.91", "guest_moves_Å": 0.1, "film's_largest_move_Å": 1.2}, {"top_eV": 3.64, "neighbours_at_the_top_Å": "O 1.80, O 1.81, O 1.87, O 2.07, O 2.10", "next_site_eV": 1.24, "neighbours_there_Å": "O 1.84, O 1.96, O 1.98, O 1.99, O 2.00, O 2.02", "guest_moves_Å": 2.9, "film's_largest_move_Å": 2.7, "lesser_sites_passed": 7}, {"top_eV": 3.28, "neighbours_at_the_top_Å": "O 1.75, O 1.82, O 1.87, O 1.91, O 2.24", "next_site_eV": 2.46, "neighbours_there_Å": "O 1.84, O 1.90, O 1.90, O 1.99, O 2.02, O 2.05", "guest_moves_Å": 2.9, "film's_largest_move_Å": 1.4, "lesser_sites_passed": 3}], "film's_bonds_changed_at_the_end": {"broken": {"La–O": 36}, "made": {"La–O": 35}}, "lasting_change_in_the_film_eV": -0.36}}, "cell 2": {"search": "15 paths that a learned potential proposed, 672 pulls (34 of them drawing together atoms of the film that had lost a bond) and 23 bands met 363 sites and 104 converged saddles, in 30,079 force calls, of which the last 7,688 gained little or nothing. It had gone on from a lower site that was found after it first ended.", "barrier_eV": {"r²SCAN": 3.56, "r²SCAN+rVV10": 3.56, "PBEsol": 3.04, "HSE06": 3.37, "DD-PBE0": 3.35}, "r²SCAN": {"lowest_site": {"film's_bonds_changed": {"broken": {"La–O": 7, "Si–O": 1}, "made": {"La–O": 5, "Si–O": 1}}, "neighbours_Å": "O 1.73, O 1.74, O 1.78, O 1.81", "guest's_Bader_charge_e": 2.58, "cell's_moment_μB": 0, "film's_strain_energy_eV": 5.98, "atoms_within_3.6_Å_of_the_guest_xyz": "O 0.22 -1.65 0.46; O 0.10 0.33 -1.71; O 0.84 0.92 1.27; O -1.69 0.37 0.51; O -0.45 2.76 -0.75; Si 0.91 -2.39 1.77; Si -2.83 -0.71 1.15; Si 2.31 1.50 1.68; La -2.38 1.54 -1.59; La 1.85 2.22 -1.63; La -1.17 1.49 2.74; O -2.72 -2.10 0.32; O 3.14 1.48 0.31; O 0.43 -1.56 3.15; O 0.56 -2.85 -2.11"}, "highest_top": {"distance_from_the_lowest_site_Å": 2.7, "film's_bonds_changed_since_then": {"broken": {"La–O": 12, "Si–O": 1}, "made": {"La–O": 13, "Si–O": 1}}, "neighbours_Å": "O 1.65, O 1.66, O 1.74", "guest's_Bader_charge_e": 2.54, "cell's_moment_μB": 0, "film's_strain_energy_eV": 8.1, "atoms_within_3.6_Å_of_the_guest_xyz": "O 1.42 -0.78 -0.29; O -0.31 1.08 1.23; O -1.35 -0.46 -1.00; Si -1.32 0.63 -2.32; O -1.27 2.03 -1.56; O -1.16 -1.25 2.35; La -2.83 -0.21 1.09; O -0.02 0.10 -3.14; Si -1.03 2.29 2.02; La 0.72 -2.16 -2.35; La 3.22 0.64 0.35"}, "hops": [{"top_eV": 2.75, "neighbours_at_the_top_Å": "O 1.76, O 1.80, O 1.87, O 1.87, O 2.03", "next_site_eV": 1.83, "neighbours_there_Å": "O 1.76, O 1.78, O 1.86, O 1.93, O 2.11", "guest_moves_Å": 0.6, "film's_largest_move_Å": 1.5}, {"top_eV": 3.56, "neighbours_at_the_top_Å": "O 1.65, O 1.66, O 1.74", "next_site_eV": 2.18, "neighbours_there_Å": "O 1.73, O 1.73, O 1.75, O 1.78", "guest_moves_Å": 3.3, "film's_largest_move_Å": 1.8, "lesser_sites_passed": 8}, {"top_eV": 2.97, "neighbours_at_the_top_Å": "O 1.74, O 1.76, O 1.80, O 1.88", "next_site_eV": 1.13, "neighbours_there_Å": "O 1.74, O 1.75, O 1.76, O 1.77", "guest_moves_Å": 3.0, "film's_largest_move_Å": 2.0, "lesser_sites_passed": 4}, {"top_eV": 2.95, "neighbours_at_the_top_Å": "O 1.79, O 1.88, O 1.97, O 2.02, O 2.10, O 2.22, Si 2.30", "next_site_eV": 1.02, "neighbours_there_Å": "O 1.71, O 1.73, O 1.74, O 1.78", "guest_moves_Å": 3.5, "film's_largest_move_Å": 1.7, "lesser_sites_passed": 1}, {"top_eV": 2.92, "neighbours_at_the_top_Å": "O 1.76, O 1.76, O 1.78, O 2.08, O 2.37", "next_site_eV": 0.79, "neighbours_there_Å": "O 1.72, O 1.74, O 1.78, O 1.81", "guest_moves_Å": 0.6, "film's_largest_move_Å": 1.9, "lesser_sites_passed": 2}, {"top_eV": 2.3, "neighbours_at_the_top_Å": "O 1.76, O 1.79, O 1.84, O 1.88, O 2.39", "next_site_eV": 2.23, "neighbours_there_Å": "O 1.79, O 1.81, O 1.87, O 1.96, O 1.98", "guest_moves_Å": 1.5, "film's_largest_move_Å": 1.1}], "film's_bonds_changed_at_the_end": {"broken": {"La–O": 23, "Si–O": 1}, "made": {"La–O": 23, "Si–O": 1}}, "lasting_change_in_the_film_eV": -0.63}}}, "run_times": ["further relaxations at one charge, in r²SCAN at the searches' cutoff, in our DFT code, 2 runs (111 atoms): 1,983 to 2,155 s each on 8 vCPUs (AMD EPYC, Intel Xeon).", "a stretch of the search for hops, in r²SCAN at the searches' cutoff, in our DFT code, 13 runs (111 atoms): 1,510 to 8,497 s each on 8 vCPUs (AMD EPYC).", "searches for saddles and their ends with a learned potential, and not DFT, 8 runs (111 atoms): 482 to 1,018 s each on one shared H100.", "saddles from proposed paths, in r²SCAN at the searches' cutoff, in our DFT code, 2 runs (111 atoms): 3,487 to 3,899 s each on 8 vCPUs (AMD EPYC).", "relaxations of the film with the guest taken out, in r²SCAN at the searches' cutoff, in our DFT code, 4 runs (110 atoms): 359 to 868 s each on 4 vCPUs (AMD EPYC 9755, Intel Xeon).", "single points in r²SCAN, with the search for lower states, in our DFT code, 10 runs (110 to 111 atoms): 80 to 701 s each on 8 vCPUs (AMD EPYC 9755).", "a stretch of the search for hops, in r²SCAN at the searches' cutoff, in our DFT code, 4 runs (111 atoms): 352 to 1,523 s each on one H100.", "saddles from proposed paths, in r²SCAN at the searches' cutoff, in our DFT code, 2 runs (111 atoms): 123 to 313 s each on one H100.", "single points in r²SCAN, then r²SCAN+rVV10, then PBEsol, with the search for lower states, in our DFT code, 4 runs (111 atoms): 125 to 160 s each on 8 vCPUs (AMD EPYC 9755).", "single points in HSE06, then DD-PBE0, with the search for lower states, in our DFT code, 4 runs (111 atoms): 16 to 22 s each on one H100.", "single point with r²SCAN, then the RPA, in our DFT code, 2 runs (111 atoms): 51 to 55 s each on one H100.", "bands that could complete a lower chain, in r²SCAN at the searches' cutoff, in our DFT code, 2 runs (111 atoms): 27 to 31 s each on one H100."]}